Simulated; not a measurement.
{"formula": "Zr3NbFe8", "space_group": "R3m", "property": "magnetic ground state among collinear orders", "method": {"name": "r²SCAN", "program": "dft", "known_error": "On metals of V to Ni other than oxides and halides in our tests, it told rightly whether a magnet has a net moment or is an antiferromagnet in 82 of 96, made strong magnets' net moments 14% too large on average, and gave moments to 13 of 22 that have no magnetic order. Its competing phases and elements may have used any of our builds. Put on one zero, their energies agreed within 0.13 meV per atom in nine of ten, but about one magnetic run in fifty ended in another state."}, "notes": ["The moments are spins alone, and a site's is that within a sphere whose radius is about 0.4 of its atom's shortest bond.", "A label such as Zr1 counts that element's sites, in the structure's order.", "The polarisation is averaged over about 0.1 eV.", "Moments that are too large can reverse the polarisation's sign, as they do in iron.", "r²SCAN puts the magnetic metals Cr, Fe and Co too low in energy beside many of their compounds, so one that has been made can seem unstable, most of all where that element is among its competing phases.", "In our tests r²SCAN made most magnetic metals' net moments too large, a few by over half. A weak moment can be several times too large, and even a large one may not be real."], "caution": "Some of these results are doubtful; see the notes after them.", "structure": {"cell": {"a": 4.984, "c": 24.422}, "sites": [["Zr", "3a", 0, 0, 0], ["Zr", "3a", 0, 0, 0.1259], ["Zr", "3a", 0, 0, 0.5022], ["Nb", "3a", 0, 0, 0.6263], ["Fe", "3a", 0, 0, 0.3134], ["Fe", "3a", 0, 0, 0.8136], ["Fe", "9b", 0.1669, 0.8331, 0.3961], ["Fe", "9b", 0.1666, 0.8334, 0.8977]], "relaxed_in": "r²SCAN", "starting_structure": "a calculated one from the Alexandria database"}, "values": {"magnetic_order": "ferrimagnetic", "kind_of_order_is_decided_in_this_method": true, "net_moment_μB_per_formula_unit": 14.64, "magnetisation_T": 0.97, "site_moments_μB": {"Zr1": -0.58, "Zr2": -0.7, "Zr3": -0.63, "Nb": -0.86, "Fe1": 2.51, "Fe2": 2.49, "Fe3": 2.5, "Fe4": 2.51}, "spin_polarisation_at_fermi_level_percent": 13, "list_of_orders": [{"order": "parallel spins on Fe1, Fe2, Fe3 and Fe4 with Zr1, Zr2, Zr3 and Nb opposed", "energy_meV_per_magnetic_atom": 0}, {"order": "spins opposed in all of the Fe1–Fe4 pairs at 2.47 Å, none of the Fe1–Fe3 pairs at 2.48 Å, none of the Fe2–Fe4 pairs at 2.51 Å and none of the Fe2–Fe3 pairs at 2.51 Å", "energy_meV_per_magnetic_atom": 34}, {"order": "spins opposed in none of the Fe1–Fe4 pairs at 2.47 Å, all of the Fe1–Fe3 pairs at 2.48 Å, none of the Fe2–Fe4 pairs at 2.51 Å and none of the Fe2–Fe3 pairs at 2.51 Å", "energy_meV_per_magnetic_atom": 41}]}, "ground_state": {"method": "r²SCAN", "program": "dft", "energy_above_hull_meV_per_atom": 15}, "notes_on_the_results": {"notes": ["By their coarse meshes of k-points, the list's energies can be several meV off.", "This is the lowest state found from 21 collinear starts. The list's distances and energies, per Fe, are from rougher runs with fewer k-points, on the structure relaxed from parallel spins. With the two compared states relaxed and with the full k-points, the best other state of short period whose large spins aren't parallel (spins opposed in all of the Fe1–Fe4 pairs at 2.47 Å, none of Fe1–Fe3 at 2.48 Å, all of Fe2–Fe4 at 2.51 Å and none of Fe2–Fe3 at 2.51 Å) lies 79 meV per Fe higher. An order that turns over less often, as with two layers up and two down, or unevenly, as with one spin in four, lies closer to parallel spins, at +31 meV per Fe with the full k-points, but isn't counted as the best other state. At least one more order whose period is longer than the shortest in its direction lies closer too, and isn't counted either. The list leaves out further states, from +60 up."]}}